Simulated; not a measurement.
{"formula": "C3H3F3NNaO3S", "space_group": "Pnma", "property": "surface energy and band edges", "of": {"face": "(1 0 0)", "termination": "HF, with 2 F at 0.73 Å beneath it as cut"}, "method": {"name": "r²SCAN+rVV10 on a slab, with HSE06 for the band edges that are marked so", "program": "dft", "known_error": "In our tests on ten faces, ionisation energies were on average 0.4 eV off in HSE06 and 0.8 in r²SCAN, and up to 1.1 and 1.7 too low (MgO), and seven faces' affinities 0.3 and 0.4 eV off on average, and up to 0.9 and 1.2; the surface energy is untested."}, "notes": ["Layers, chains or molecules can stay where the learned potential left them, with forces under the limit, so the outer atoms' moves are unsure.", "The cut breaks no bond between nearest neighbours.", "The slab is bare and stoichiometric. A learned potential (PET-OMat) chose its cut and starting positions, from which r²SCAN+rVV10 relaxed it, with its middle held. A reconstruction may have been missed.", "The remaining notes are on the crystal's structure and ground state.", "The gap in r²SCAN+rVV10 is typically 20 to 30% too narrow, by our tests."], "caution": "Some of these results are doubtful; see the notes after them.", "values": {"surface_energy_J_per_m2": 0.076, "cleavage_energy_meV_per_A2": 9.5, "ionisation_energy_eV": 6.7, "electron_affinity_eV": 0.29, "ionisation_energy_hse06_eV": 7.59, "electron_affinity_hse06_eV": -0.17, "tensile_surface_stress_averaged_over_directions_N_per_m": 0.0, "outer_atoms_move_out_from_slab_middle_A": {"F": -0.01, "H": 0.02}}, "structure": {"cell": {"a": 19.853, "b": 7.503, "c": 4.81}, "sites": [["Na", "4a", 0, 0, 0], ["C", "4c", 0.1157, 0.25, 0.3592], ["C", "4c", 0.1674, 0.25, 0.5695], ["C", "4c", 0.3328, 0.25, 0.8653], ["O", "4c", 0.4606, 0.25, 0.7554], ["O", "8d", 0.0776, 0.5866, 0.6653], ["N", "4c", 0.0749, 0.25, 0.1881], ["H", "4c", 0.2166, 0.25, 0.4703], ["H", "8d", 0.1617, 0.1314, 0.6983], ["S", "4c", 0.4195, 0.25, 0.0056], ["F", "4c", 0.2873, 0.25, 0.0716], ["F", "8d", 0.1781, 0.6055, 0.2084]], "relaxed_in": "r²SCAN+rVV10", "starting_structure": "a measured one from the Crystallography Open Database", "slab": {"atoms": 120, "thickness_A": 39.7, "surface_cell": {"a": 4.81, "b": 7.5, "gamma": 90.0}}}, "ground_state": {"method": "r²SCAN+rVV10", "program": "dft", "energy_above_hull_meV_per_atom": 282, "magnetic_order": "none"}, "notes_on_the_results": {"notes": ["The gap is wider than any in our tests, so the band edges may be off by more than in those.", "The remaining notes are on the crystal's structure and ground state.", "Its volume ends 5% smaller than in the measured structure from which it began. The calculation leaves out thermal and zero-point expansion."]}, "run_times": {"this_property": ["The learned potential PET-OMat, first guess at the structure, which DFT may not use (60 atoms): 16 s on 4 vCPUs (AMD EPYC).", "The learned potential PET-OMat, screening and relaxations of candidate slabs, 3 runs: from 11 min (at most 128 atoms, 4 faces) to 28 min (at most 200 atoms, 9 faces) on 16 vCPUs (AMD EPYC), summing to 51 min.", "r²SCAN+rVV10 relaxation in a fixed cell, 4 runs (cell with vacuum): from 99 s (120 atoms, 12 k-points, 4 steps) to 4.3 min (180 atoms, 4 k-points, 15 steps) on 16 vCPUs (Intel Xeon), summing to 12 min.", "r²SCAN+rVV10 single point, 7 runs: from 15 s (60 atoms, 20 k-points) to 83 s (180 atoms, 5 k-points, cell with vacuum) on 16 vCPUs (Intel Xeon), summing to 4.6 min.", "r²SCAN+rVV10 single point with band energies, 4 runs: from 14 s (60 atoms, 12 k-points, bands at 1 k-point) to 3.6 min (180 atoms, 5 k-points, bands at 13 k-points, cell with vacuum) on 16 vCPUs (Intel Xeon), summing to 7.2 min.", "HSE06 single point with band energies (60 atoms, 12 k-points, bands at 4 k-points): 31 s on 32 vCPUs (Intel Xeon).", "HSE06 single point (60 atoms, 6 k-points, cell with vacuum): 1.7 min on 16 vCPUs (Intel Xeon).", "Together these used 21 vCPU-hours.", "These runs were for 2 cuts of its faces together."]}}